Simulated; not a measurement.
{"material": "amorphous Si₉₅Al₅ oxynitride with 85% N", "nominal_atomic_percent": {"Al": 2.1, "N": 49.37, "O": 8.71, "Si": 39.82}, "how_its_cells_were_made": "The learned potential PET-MAD-S 1.6 cooled 6 melts of about 99 atoms (starting temperature 3700 to 4200 K) at 81 to 93 K/ps, with its pressure corrected to DFT's, to 45% of their starting temperature, and then to 300 K in a few ps. VASP, in r²SCAN+rVV10 without spin, then relaxed each glass's atoms and volume at 0 K. Springs kept the hot anions from pairing. So fast a quench leaves more disorder than a real glass has, and the composition may really crystallise or unmix.", "cell": "Number 2 of 6. One cell's values scatter about the glass's.", "atoms_in_the_cell": {"Al": 2, "N": 50, "O": 8, "Si": 40}, "structure": {"method": "A learned potential's quench, last relaxed in r²SCAN+rVV10 by our DFT code.", "cubic_cell_side_angstrom": 10.53, "positions_angstrom": {"Al": [[3.79, 4.68, 8.8], [5.17, 8.74, 9.51]], "N": [[0.11, 6.04, 6.91], [3.24, 9.6, 1.95], [4.69, 5.79, 3.89], [8.52, 8.2, 0.35], [7.17, 6.86, 2.93], [9.53, 7.33, 2.68], [4.43, 5.06, 0.09], [6.87, 1.58, 4.4], [6.15, 4.07, 2.17], [5.44, 4.65, 7.98], [10.5, 9.3, 6.17], [2.53, 0.5, 10.14], [4.58, 0.58, 5.67], [8.73, 2.98, 5.9], [2.04, 5.15, 8.14], [2.4, 9.69, 4.7], [10.26, 9.64, 9.01], [8.04, 10.09, 2.25], [3.36, 8.73, 9.76], [5.83, 7.5, 8.24], [4.83, 8.49, 3.45], [8.84, 4.49, 3.24], [3.84, 2.64, 1.09], [0.18, 9.41, 3.34], [8.07, 5.65, 8.16], [6.32, 2.08, 7.15], [8.24, 5.38, 0.67], [2.32, 10.31, 7.4], [7.98, 2.22, 1.64], [8.85, 0.47, 7.18], [3.93, 2.78, 8.88], [9.21, 1.85, 9.57], [2.77, 4.66, 2.59], [1.79, 2.06, 3.02], [0.89, 8.62, 0.83], [1.48, 2.93, 10.01], [5.88, 8.98, 0.73], [6.78, 9.66, 6.62], [0.19, 1.17, 5.1], [1.71, 5.8, 0.29], [2.16, 7.31, 3.19], [5.53, 0.55, 2.65], [10.19, 6.85, 9.44], [8.75, 5.8, 5.3], [7.65, 0.14, 9.99], [4.94, 10.39, 8.43], [6.41, 2.88, 10.06], [0.55, 3.93, 5.13], [10.15, 4.33, 9.37], [4.36, 2.84, 3.88]], "O": [[2.5, 5.6, 5.37], [8.56, 7.95, 7.07], [1.58, 7.97, 8.0], [6.28, 7.22, 5.49], [0.31, 2.31, 7.57], [6.43, 4.07, 5.05], [4.2, 8.55, 6.33], [8.37, 9.2, 4.69]], "Si": [[3.14, 2.93, 2.64], [7.48, 9.52, 0.68], [7.21, 1.04, 2.78], [8.57, 6.19, 3.7], [0.85, 9.38, 7.6], [0.01, 2.71, 9.13], [4.97, 9.57, 2.06], [5.4, 4.2, 3.76], [9.04, 9.14, 3.25], [9.77, 1.7, 6.47], [5.74, 7.14, 3.93], [0.97, 2.44, 4.34], [0.71, 8.01, 2.45], [9.34, 4.21, 4.91], [5.26, 3.62, 0.71], [7.86, 3.98, 1.92], [2.44, 9.48, 0.46], [7.06, 2.69, 5.7], [0.93, 6.57, 8.3], [9.04, 5.54, 9.61], [5.59, 2.96, 8.46], [5.74, 0.43, 7.03], [0.72, 10.02, 4.84], [3.29, 10.21, 8.82], [9.0, 6.44, 6.86], [8.56, 9.44, 6.33], [2.98, 2.12, 10.17], [5.13, 1.29, 4.2], [10.16, 8.38, 10.19], [8.16, 6.93, 1.44], [3.05, 5.27, 1.03], [9.0, 0.29, 8.88], [1.31, 5.02, 6.3], [1.23, 4.59, 9.82], [6.41, 5.95, 8.16], [3.37, 9.95, 6.06], [7.75, 1.85, 10.48], [5.79, 8.27, 6.67], [3.11, 8.77, 3.43], [2.96, 5.86, 3.81]]}}, "density": {"method": "The volume that VASP's r²SCAN+rVV10 gave after the learned potential's quench.", "known_error": "It was 4% from the measured density (root mean square) in 45 oxide glasses and dense films.", "g_per_cm3": 2.85}, "thermal_conductivity": {"method": "Calculated by the harmonic theory of Allen and Feldman, in r²SCAN+rVV10 without spin, by our plane-wave PAW DFT code. That relaxed the cell's atoms again at its volume, to 0.003 eV/Å, and found its force constants by perturbation theory, at 500 eV and Γ. They were interpolated to 4×4×4 wavevectors, with the long-ranged forces of the Born charges. A mode's diffusivity sums its couplings to the others by the heat flux, and we gave that sum's delta function a Gaussian's standard deviation of 1.8 meV, which is four spacings of the lower half of the modes. The modes have Bose–Einstein statistics, and the structure is frozen at every temperature. Anharmonicity, the long free paths of sound waves, any electrons' heat and a film's interfaces are left out.", "known_error": "It usually reads low, and it failed its check on films. For about 55 bulk oxide glasses at room temperature, it gave a median 0.8 of the measured value, and 0.65 to 1.1 for eight in ten. About a quarter of those were measured as diffusivities, which we multiplied by our own heat capacities. For 19 oxide and nitride films the median was 0.8 too, but that range was 0.5 to 1.6, and it predicted the changes between one laboratory's films no better than assuming none. In–Zn and In–Ga–Zn oxides read 0.45 to 0.75, and no oxide of Hf or Zr could be checked. Other temperatures are nearly unchecked, and the cold values can be much lower still, as Si₃N₄'s was at 100 K.", "cautions": ["Some of these results are doubtful; see the notes after them."], "at_300_k_w_per_m_k": 1.3, "along_x_y_and_z_at_300_k_w_per_m_k": [1.33, 1.23, 1.35], "by_temperature_w_per_m_k": {"100 K": 0.479, "150 K": 0.774, "200 K": 1.0, "250 K": 1.17, "300 K": 1.3, "400 K": 1.47, "500 K": 1.58, "600 K": 1.65}, "notes_on_the_results": {"cautions": ["In this cell, halving or doubling the Gaussian changes the value at 100 K by 19%."]}}, "dielectric_response": {"method": "Perturbation theory in r²SCAN+rVV10 by our DFT code, on a shifted 2×2×2 mesh, with the ions' part from the harmonic modes at Γ. One soft mode can dominate that part in a cell.", "known_error": "These weren't themselves checked against measurements. In 356 oxide cells both constants were a median 2% above those of a method in VASP, whose static constant erred by about 25% against measured oxides. That one was 1.6 to 1.8 times too high for five of nine films with much La or Zr, and only 0.4 to 0.6 of the four highest measured constants, those of Nb₂O₅, SrTa₂O₆, LaLuO₃ and a bismuth borate.", "electronic_dielectric_constant": 3.76, "static_dielectric_constant": 7.26, "mean_born_charges_e": {"Al": 2.65, "N": -2.35, "O": -2.02, "Si": 3.21}}, "run_times": ["r²SCAN+rVV10 relaxation, perturbation theory with a field and Allen–Feldman sums in our DFT code (100 atoms): 361 s on 16 vCPUs (AMD EPYC)."]}